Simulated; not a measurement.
{"series": "O K edges: added H atoms in amorphous In–Ga–Zn oxide (In:Ga:Zn = 2:1:2)", "what_changes": "the site", "about": "These values are gathered from the members' own records, and the series may have further members that aren't given here. A pair of members is compared in the methods that have both. The methods disagree on it if two put it in opposite orders, each by more than any stated margin, and it's otherwise too close to tell if one is within that margin. Signs are counted likewise. A percentage is null where the mean size is within the margin. Agreement between methods doesn't show that they're right.", "quantities": [{"quantity": "the edge of a hydroxyl's O at charge +1, in eV", "methods_and_checks": ["Plane-wave PAW DFT in VASP 6.6.1, with the potentials In_d, Ga_d_GW, Zn, O and H, at 450 eV, in a periodic amorphous cell of about 72 metal atoms, made self-consistent at the one k-point (¼, ¼, ¼). Each run begins with a rough one in PBEsol, which in a charged cell gives a BRMIX warning, as it starts from neutral atoms. Every run is a single point at a structure that r²SCAN relaxed in our DFT code, in a cell that a learned potential had quenched. A defect's structure is a minimum from a search about one site. It needn't be the lowest there, nor its charge the stable one. The cell has one defect for about 100 O, and a uniform background cancels any charge. Its O are matched to the perfect film's by the least movement, which also names any vacant site, and a distance from the defect is from the nearest of that site and its H. The O K edge is the absorption of X-rays by one O's 1s electron, in the dipole approximation, as the mean of three polarisations. The cell is made self-consistent, without spin, with a whole 1s electron or half of one taken from that O and from the cell, in the meta-GGA r²SCAN or LAK. With that density held, the empty levels are found at four special k-points. A line's energy is its level, plus the cost in total energy of the whole hole in the same functional, plus one constant for each method, which puts crystalline ZnO's highest peak at 537.6 eV, the median of seven published spectra, which span 1.1 eV. Lines are Gaussians, 1 eV wide at half height, and there are no vibrations or excitations of a second electron. Everything is for 528 to 548 eV. The edge is where the cross-section first reaches 0.25 Mb, the mean energy is weighted by it, and a peak is a maximum that stands out by 3% of the highest. An initial-state shift is the depth of r²SCAN's 1s level with no hole, less the mean in the perfect cell. For that, the levels of the half of the atoms that lie furthest from the defect are aligned with the perfect cell's. The O is the hydroxyl's, or at a vacancy the one within 4 Å whose level the vacancy changes most, up or down. It's compared with the O at the same site of the perfect film. A film's spectrum would be the mean over all its O. The initial-state shifts aren't corrected for the charged defect's periodic images or background. In, Ga and Zn count as bonded to O within 2.65, 2.35 and 2.5 Å, and to H within 2.45, 2.2 and 2.25, and H to O within 1.3. At three sites in r²SCAN with a whole hole, a 3×3×3 mesh in place of the four k-points changed the cross-section by 1% on average, and moved the edge and peaks by at most 0.1 eV, though a faint peak can come or go. No larger cell was tried, and no second code has repeated a spectrum. Six measured peaks of crystalline β-Ga₂O₃, In₂O₃ and Mg(OH)₂ were compared with our nearest ones. On the scale that we had fixed beforehand, from the highest peaks of ZnO and MgO, r²SCAN's with a whole hole were 1.0 eV off on average, or 30% of the peaks' spacing, which misses our bar of 15%. That matched different peaks of MgO, so after seeing the spectra we set the scale here on ZnO alone. On it the miss is 0.5 eV (15%) with a whole hole in either functional, which is no fresh test. Half a hole does as well on the oxides, but gives no separate first peak in the hydroxide. The heights weren't checked, and we found no measured spectrum of a film like these or of a defect."], "members": [{"member": "cell 1, site 73, O 103 (InGaZn)", "note": "Its form leaves a lasting rearrangement of the film.", "r²SCAN, whole hole": 533.88, "r²SCAN, half a hole": 534.0, "LAK, whole hole": 533.92}, {"member": "cell 1, site 77, O 127 (In2Zn)", "r²SCAN, whole hole": 532.63, "r²SCAN, half a hole": 532.52, "LAK, whole hole": 532.65}, {"member": "cell 1, site 93, O 145 (In2Zn)", "r²SCAN, whole hole": 533.2, "r²SCAN, half a hole": 533.16, "LAK, whole hole": 533.31}, {"member": "cell 2, site 106, O 153 (Ga2Zn)", "note": "Its form leaves a lasting rearrangement of the film. Its form lies over another that a wider search found at its site.", "r²SCAN, whole hole": 534.15, "r²SCAN, half a hole": 534.55, "LAK, whole hole": 534.13}, {"member": "cell 2, site 87, O 157 (InZn)", "note": "Its form lies over another that a wider search found at its site.", "r²SCAN, whole hole": 533.72, "r²SCAN, half a hole": 533.78, "LAK, whole hole": 533.82}, {"member": "cell 2, site 93, O 80 (In2)", "r²SCAN, whole hole": 532.81, "r²SCAN, half a hole": 532.72, "LAK, whole hole": 532.97}, {"member": "cell 3, site 115, O 120 (In2)", "r²SCAN, whole hole": 532.85, "r²SCAN, half a hole": 533.13, "LAK, whole hole": 532.78}, {"member": "cell 3, site 116, O 87 (GaZn2)", "r²SCAN, whole hole": 534.46, "r²SCAN, half a hole": 534.8, "LAK, whole hole": 534.5}, {"member": "cell 3, site 140, O 92 (InZn)", "note": "Its form relaxes to another structure in HSE06.", "r²SCAN, whole hole": 533.02, "r²SCAN, half a hole": 533.06, "LAK, whole hole": 533.07}, {"member": "cell 3, site 75, O 154 (InZn)", "r²SCAN, whole hole": 533.37, "r²SCAN, half a hole": 533.32, "LAK, whole hole": 533.42}, {"member": "cell 4, site 117, O 156 (In2Zn)", "note": "Its form leaves a lasting rearrangement of the film.", "r²SCAN, whole hole": 532.87, "r²SCAN, half a hole": 532.82, "LAK, whole hole": 532.91}, {"member": "cell 4, site 146, O 88 (InZn2)", "r²SCAN, whole hole": 533.87, "r²SCAN, half a hole": 533.98, "LAK, whole hole": 533.84}, {"member": "cell 4, site 157, O 145 (In3)", "r²SCAN, whole hole": 533.27, "r²SCAN, half a hole": 533.18, "LAK, whole hole": 533.35}, {"member": "cell 4, site 93, O 93 (InZn2)", "note": "Its form lies over another that a wider search found at its site.", "r²SCAN, whole hole": 533.55, "r²SCAN, half a hole": 533.68, "LAK, whole hole": 533.54}, {"member": "cell 4, site 93, from a later search, O 75 (In2)", "r²SCAN, whole hole": 532.47, "r²SCAN, half a hole": 532.49, "LAK, whole hole": 532.5}, {"member": "cell 5, site 114, O 71 (In2Zn)", "r²SCAN, whole hole": 533.59, "r²SCAN, half a hole": 533.7, "LAK, whole hole": 533.66}, {"member": "cell 5, site 126, O 126 (In2Ga)", "note": "Its form leaves a lasting rearrangement of the film.", "r²SCAN, whole hole": 533.59, "r²SCAN, half a hole": 533.58, "LAK, whole hole": 533.69}, {"member": "cell 5, site 157, O 98 (In2Ga)", "r²SCAN, whole hole": 532.93, "r²SCAN, half a hole": 532.83, "LAK, whole hole": 532.92}, {"member": "cell 5, site 159, O 110 (GaZn2)", "note": "Its form lies over another that a wider search found at its site.", "r²SCAN, whole hole": 533.64, "r²SCAN, half a hole": 534.31, "LAK, whole hole": 533.52}, {"member": "cell 5, site 159, from a later search, O 158 (InZn2)", "note": "Its form leaves a lasting rearrangement of the film. Its form lies over another that a wider search found at its site.", "r²SCAN, whole hole": 533.14, "r²SCAN, half a hole": 533.22, "LAK, whole hole": 533.12}, {"member": "cell 6, site 117, O 117 (In2Zn)", "r²SCAN, whole hole": 533.9, "r²SCAN, half a hole": 533.9, "LAK, whole hole": 533.96}, {"member": "cell 6, site 137, O 99 (InZn2)", "r²SCAN, whole hole": 533.92, "r²SCAN, half a hole": 534.17, "LAK, whole hole": 533.89}, {"member": "cell 6, site 78, O 152 (In2Zn)", "r²SCAN, whole hole": 533.54, "r²SCAN, half a hole": 533.69, "LAK, whole hole": 533.54}, {"member": "cell 6, site 87, O 79 (InZn)", "note": "Its form leaves a lasting rearrangement of the film.", "r²SCAN, whole hole": 533.25, "r²SCAN, half a hole": 533.34, "LAK, whole hole": 533.32}, {"member": "cell 7, site 105, O 128 (Zn3)", "note": "Its form leaves a lasting rearrangement of the film.", "r²SCAN, whole hole": 533.91, "r²SCAN, half a hole": 534.62, "LAK, whole hole": 533.77}, {"member": "cell 7, site 113, O 113 (GaZn)", "r²SCAN, whole hole": 533.92, "r²SCAN, half a hole": 534.16, "LAK, whole hole": 533.9}, {"member": "cell 7, site 159, O 74 (In2)", "r²SCAN, whole hole": 533.05, "r²SCAN, half a hole": 533.1, "LAK, whole hole": 533.15}, {"member": "cell 7, site 71, O 87 (In2Ga)", "note": "Its form leaves a lasting rearrangement of the film.", "r²SCAN, whole hole": 533.26, "r²SCAN, half a hole": 533.07, "LAK, whole hole": 533.37}], "agreement": {"margin": 0.1, "all methods": {"on_each_member's_sign": {"agree": 28, "disagree": 0}, "on_each_pair's_order": {"agree": 300, "disagree": 17, "too_close_to_tell": 61}}, "r²SCAN, half a hole against r²SCAN, whole hole": {"on_each_member's_sign": {"agree": 28, "disagree": 0}, "on_each_pair's_order": {"agree": 311, "disagree": 6, "too_close_to_tell": 61}, "mean_difference": 0.111, "mean_absolute_difference_as_percent_of_the_mean_size": 0.0, "mean_absolute_difference_in_changes_between_members_as_percent_of_their_mean_size": 40.5}, "LAK, whole hole against r²SCAN, whole hole": {"on_each_member's_sign": {"agree": 28, "disagree": 0}, "on_each_pair's_order": {"agree": 324, "disagree": 0, "too_close_to_tell": 54}, "mean_difference": 0.0271, "mean_absolute_difference_as_percent_of_the_mean_size": 0.0, "mean_absolute_difference_in_changes_between_members_as_percent_of_their_mean_size": 13.9}}}, {"quantity": "the mean energy of a hydroxyl's O at charge +1, in eV", "methods_and_checks": ["Plane-wave PAW DFT in VASP 6.6.1, with the potentials In_d, Ga_d_GW, Zn, O and H, at 450 eV, in a periodic amorphous cell of about 72 metal atoms, made self-consistent at the one k-point (¼, ¼, ¼). Each run begins with a rough one in PBEsol, which in a charged cell gives a BRMIX warning, as it starts from neutral atoms. Every run is a single point at a structure that r²SCAN relaxed in our DFT code, in a cell that a learned potential had quenched. A defect's structure is a minimum from a search about one site. It needn't be the lowest there, nor its charge the stable one. The cell has one defect for about 100 O, and a uniform background cancels any charge. Its O are matched to the perfect film's by the least movement, which also names any vacant site, and a distance from the defect is from the nearest of that site and its H. The O K edge is the absorption of X-rays by one O's 1s electron, in the dipole approximation, as the mean of three polarisations. The cell is made self-consistent, without spin, with a whole 1s electron or half of one taken from that O and from the cell, in the meta-GGA r²SCAN or LAK. With that density held, the empty levels are found at four special k-points. A line's energy is its level, plus the cost in total energy of the whole hole in the same functional, plus one constant for each method, which puts crystalline ZnO's highest peak at 537.6 eV, the median of seven published spectra, which span 1.1 eV. Lines are Gaussians, 1 eV wide at half height, and there are no vibrations or excitations of a second electron. Everything is for 528 to 548 eV. The edge is where the cross-section first reaches 0.25 Mb, the mean energy is weighted by it, and a peak is a maximum that stands out by 3% of the highest. An initial-state shift is the depth of r²SCAN's 1s level with no hole, less the mean in the perfect cell. For that, the levels of the half of the atoms that lie furthest from the defect are aligned with the perfect cell's. The O is the hydroxyl's, or at a vacancy the one within 4 Å whose level the vacancy changes most, up or down. It's compared with the O at the same site of the perfect film. A film's spectrum would be the mean over all its O. The initial-state shifts aren't corrected for the charged defect's periodic images or background. In, Ga and Zn count as bonded to O within 2.65, 2.35 and 2.5 Å, and to H within 2.45, 2.2 and 2.25, and H to O within 1.3. At three sites in r²SCAN with a whole hole, a 3×3×3 mesh in place of the four k-points changed the cross-section by 1% on average, and moved the edge and peaks by at most 0.1 eV, though a faint peak can come or go. No larger cell was tried, and no second code has repeated a spectrum. Six measured peaks of crystalline β-Ga₂O₃, In₂O₃ and Mg(OH)₂ were compared with our nearest ones. On the scale that we had fixed beforehand, from the highest peaks of ZnO and MgO, r²SCAN's with a whole hole were 1.0 eV off on average, or 30% of the peaks' spacing, which misses our bar of 15%. That matched different peaks of MgO, so after seeing the spectra we set the scale here on ZnO alone. On it the miss is 0.5 eV (15%) with a whole hole in either functional, which is no fresh test. Half a hole does as well on the oxides, but gives no separate first peak in the hydroxide. The heights weren't checked, and we found no measured spectrum of a film like these or of a defect."], "members": [{"member": "cell 1, site 73, O 103 (InGaZn)", "note": "Its form leaves a lasting rearrangement of the film.", "r²SCAN, whole hole": 539.63, "r²SCAN, half a hole": 540.34, "LAK, whole hole": 539.65}, {"member": "cell 1, site 77, O 127 (In2Zn)", "r²SCAN, whole hole": 539.17, "r²SCAN, half a hole": 539.72, "LAK, whole hole": 539.16}, {"member": "cell 1, site 93, O 145 (In2Zn)", "r²SCAN, whole hole": 539.47, "r²SCAN, half a hole": 540.17, "LAK, whole hole": 539.5}, {"member": "cell 2, site 106, O 153 (Ga2Zn)", "note": "Its form leaves a lasting rearrangement of the film. Its form lies over another that a wider search found at its site.", "r²SCAN, whole hole": 539.61, "r²SCAN, half a hole": 540.31, "LAK, whole hole": 539.58}, {"member": "cell 2, site 87, O 157 (InZn)", "note": "Its form lies over another that a wider search found at its site.", "r²SCAN, whole hole": 539.18, "r²SCAN, half a hole": 539.84, "LAK, whole hole": 539.2}, {"member": "cell 2, site 93, O 80 (In2)", "r²SCAN, whole hole": 539.23, "r²SCAN, half a hole": 539.85, "LAK, whole hole": 539.25}, {"member": "cell 3, site 115, O 120 (In2)", "r²SCAN, whole hole": 539.0, "r²SCAN, half a hole": 539.65, "LAK, whole hole": 538.95}, {"member": "cell 3, site 116, O 87 (GaZn2)", "r²SCAN, whole hole": 539.88, "r²SCAN, half a hole": 540.54, "LAK, whole hole": 539.89}, {"member": "cell 3, site 140, O 92 (InZn)", "note": "Its form relaxes to another structure in HSE06.", "r²SCAN, whole hole": 539.8, "r²SCAN, half a hole": 540.42, "LAK, whole hole": 539.81}, {"member": "cell 3, site 75, O 154 (InZn)", "r²SCAN, whole hole": 539.3, "r²SCAN, half a hole": 539.91, "LAK, whole hole": 539.29}, {"member": "cell 4, site 117, O 156 (In2Zn)", "note": "Its form leaves a lasting rearrangement of the film.", "r²SCAN, whole hole": 539.64, "r²SCAN, half a hole": 540.19, "LAK, whole hole": 539.66}, {"member": "cell 4, site 146, O 88 (InZn2)", "r²SCAN, whole hole": 539.08, "r²SCAN, half a hole": 539.75, "LAK, whole hole": 539.02}, {"member": "cell 4, site 157, O 145 (In3)", "r²SCAN, whole hole": 539.09, "r²SCAN, half a hole": 539.68, "LAK, whole hole": 539.09}, {"member": "cell 4, site 93, O 93 (InZn2)", "note": "Its form lies over another that a wider search found at its site.", "r²SCAN, whole hole": 539.15, "r²SCAN, half a hole": 539.81, "LAK, whole hole": 539.09}, {"member": "cell 4, site 93, from a later search, O 75 (In2)", "r²SCAN, whole hole": 539.37, "r²SCAN, half a hole": 539.88, "LAK, whole hole": 539.37}, {"member": "cell 5, site 114, O 71 (In2Zn)", "r²SCAN, whole hole": 539.36, "r²SCAN, half a hole": 540.03, "LAK, whole hole": 539.36}, {"member": "cell 5, site 126, O 126 (In2Ga)", "note": "Its form leaves a lasting rearrangement of the film.", "r²SCAN, whole hole": 539.57, "r²SCAN, half a hole": 540.17, "LAK, whole hole": 539.59}, {"member": "cell 5, site 157, O 98 (In2Ga)", "r²SCAN, whole hole": 539.94, "r²SCAN, half a hole": 540.44, "LAK, whole hole": 539.93}, {"member": "cell 5, site 159, O 110 (GaZn2)", "note": "Its form lies over another that a wider search found at its site.", "r²SCAN, whole hole": 539.68, "r²SCAN, half a hole": 540.42, "LAK, whole hole": 539.64}, {"member": "cell 5, site 159, from a later search, O 158 (InZn2)", "note": "Its form leaves a lasting rearrangement of the film. Its form lies over another that a wider search found at its site.", "r²SCAN, whole hole": 539.29, "r²SCAN, half a hole": 539.97, "LAK, whole hole": 539.24}, {"member": "cell 6, site 117, O 117 (In2Zn)", "r²SCAN, whole hole": 539.61, "r²SCAN, half a hole": 540.3, "LAK, whole hole": 539.64}, {"member": "cell 6, site 137, O 99 (InZn2)", "r²SCAN, whole hole": 539.4, "r²SCAN, half a hole": 540.16, "LAK, whole hole": 539.35}, {"member": "cell 6, site 78, O 152 (In2Zn)", "r²SCAN, whole hole": 538.82, "r²SCAN, half a hole": 539.46, "LAK, whole hole": 538.77}, {"member": "cell 6, site 87, O 79 (InZn)", "note": "Its form leaves a lasting rearrangement of the film.", "r²SCAN, whole hole": 539.41, "r²SCAN, half a hole": 540.08, "LAK, whole hole": 539.36}, {"member": "cell 7, site 105, O 128 (Zn3)", "note": "Its form leaves a lasting rearrangement of the film.", "r²SCAN, whole hole": 539.55, "r²SCAN, half a hole": 540.34, "LAK, whole hole": 539.52}, {"member": "cell 7, site 113, O 113 (GaZn)", "r²SCAN, whole hole": 539.55, "r²SCAN, half a hole": 540.36, "LAK, whole hole": 539.49}, {"member": "cell 7, site 159, O 74 (In2)", "r²SCAN, whole hole": 539.15, "r²SCAN, half a hole": 539.78, "LAK, whole hole": 539.14}, {"member": "cell 7, site 71, O 87 (In2Ga)", "note": "Its form leaves a lasting rearrangement of the film.", "r²SCAN, whole hole": 539.82, "r²SCAN, half a hole": 540.42, "LAK, whole hole": 539.85}], "agreement": {"margin": 0.1, "all methods": {"on_each_member's_sign": {"agree": 28, "disagree": 0}, "on_each_pair's_order": {"agree": 273, "disagree": 2, "too_close_to_tell": 103}}, "r²SCAN, half a hole against r²SCAN, whole hole": {"on_each_member's_sign": {"agree": 28, "disagree": 0}, "on_each_pair's_order": {"agree": 280, "disagree": 0, "too_close_to_tell": 98}, "mean_difference": 0.651, "mean_absolute_difference_as_percent_of_the_mean_size": 0.1, "mean_absolute_difference_in_changes_between_members_as_percent_of_their_mean_size": 25.9}, "LAK, whole hole against r²SCAN, whole hole": {"on_each_member's_sign": {"agree": 28, "disagree": 0}, "on_each_pair's_order": {"agree": 299, "disagree": 0, "too_close_to_tell": 79}, "mean_difference": -0.0129, "mean_absolute_difference_as_percent_of_the_mean_size": 0.0, "mean_absolute_difference_in_changes_between_members_as_percent_of_their_mean_size": 11.1}}}, {"quantity": "the change from the perfect film in the edge of a hydroxyl's O at charge +1, in eV", "methods_and_checks": ["Plane-wave PAW DFT in VASP 6.6.1, with the potentials In_d, Ga_d_GW, Zn, O and H, at 450 eV, in a periodic amorphous cell of about 72 metal atoms, made self-consistent at the one k-point (¼, ¼, ¼). Each run begins with a rough one in PBEsol, which in a charged cell gives a BRMIX warning, as it starts from neutral atoms. Every run is a single point at a structure that r²SCAN relaxed in our DFT code, in a cell that a learned potential had quenched. A defect's structure is a minimum from a search about one site. It needn't be the lowest there, nor its charge the stable one. The cell has one defect for about 100 O, and a uniform background cancels any charge. Its O are matched to the perfect film's by the least movement, which also names any vacant site, and a distance from the defect is from the nearest of that site and its H. The O K edge is the absorption of X-rays by one O's 1s electron, in the dipole approximation, as the mean of three polarisations. The cell is made self-consistent, without spin, with a whole 1s electron or half of one taken from that O and from the cell, in the meta-GGA r²SCAN or LAK. With that density held, the empty levels are found at four special k-points. A line's energy is its level, plus the cost in total energy of the whole hole in the same functional, plus one constant for each method, which puts crystalline ZnO's highest peak at 537.6 eV, the median of seven published spectra, which span 1.1 eV. Lines are Gaussians, 1 eV wide at half height, and there are no vibrations or excitations of a second electron. Everything is for 528 to 548 eV. The edge is where the cross-section first reaches 0.25 Mb, the mean energy is weighted by it, and a peak is a maximum that stands out by 3% of the highest. An initial-state shift is the depth of r²SCAN's 1s level with no hole, less the mean in the perfect cell. For that, the levels of the half of the atoms that lie furthest from the defect are aligned with the perfect cell's. The O is the hydroxyl's, or at a vacancy the one within 4 Å whose level the vacancy changes most, up or down. It's compared with the O at the same site of the perfect film. A film's spectrum would be the mean over all its O. The initial-state shifts aren't corrected for the charged defect's periodic images or background. In, Ga and Zn count as bonded to O within 2.65, 2.35 and 2.5 Å, and to H within 2.45, 2.2 and 2.25, and H to O within 1.3. At three sites in r²SCAN with a whole hole, a 3×3×3 mesh in place of the four k-points changed the cross-section by 1% on average, and moved the edge and peaks by at most 0.1 eV, though a faint peak can come or go. No larger cell was tried, and no second code has repeated a spectrum. Six measured peaks of crystalline β-Ga₂O₃, In₂O₃ and Mg(OH)₂ were compared with our nearest ones. On the scale that we had fixed beforehand, from the highest peaks of ZnO and MgO, r²SCAN's with a whole hole were 1.0 eV off on average, or 30% of the peaks' spacing, which misses our bar of 15%. That matched different peaks of MgO, so after seeing the spectra we set the scale here on ZnO alone. On it the miss is 0.5 eV (15%) with a whole hole in either functional, which is no fresh test. Half a hole does as well on the oxides, but gives no separate first peak in the hydroxide. The heights weren't checked, and we found no measured spectrum of a film like these or of a defect."], "members": [{"member": "cell 1, site 73, O 103 (InGaZn)", "note": "Its form leaves a lasting rearrangement of the film.", "r²SCAN, whole hole": 1.27, "r²SCAN, half a hole": 1.35, "LAK, whole hole": 1.37}, {"member": "cell 1, site 77, O 127 (In2Zn)", "r²SCAN, whole hole": 1.63, "r²SCAN, half a hole": 1.7, "LAK, whole hole": 1.75}, {"member": "cell 1, site 93, O 145 (In2Zn)", "r²SCAN, whole hole": 2.21, "r²SCAN, half a hole": 2.46, "LAK, whole hole": 2.35}, {"member": "cell 2, site 106, O 153 (Ga2Zn)", "note": "Its form leaves a lasting rearrangement of the film. Its form lies over another that a wider search found at its site.", "r²SCAN, whole hole": 1.87, "r²SCAN, half a hole": 2.3, "LAK, whole hole": 1.87}, {"member": "cell 2, site 87, O 157 (InZn)", "note": "Its form lies over another that a wider search found at its site.", "r²SCAN, whole hole": 1.31, "r²SCAN, half a hole": 1.39, "LAK, whole hole": 1.37}, {"member": "cell 2, site 93, O 80 (In2)", "r²SCAN, whole hole": 2.42, "r²SCAN, half a hole": 2.43, "LAK, whole hole": 2.65}, {"member": "cell 3, site 115, O 120 (In2)", "r²SCAN, whole hole": 1.64, "r²SCAN, half a hole": 2.08, "LAK, whole hole": 1.59}, {"member": "cell 3, site 116, O 87 (GaZn2)", "r²SCAN, whole hole": 1.19, "r²SCAN, half a hole": 1.3, "LAK, whole hole": 1.26}, {"member": "cell 3, site 140, O 92 (InZn)", "note": "Its form relaxes to another structure in HSE06.", "r²SCAN, whole hole": 1.2, "r²SCAN, half a hole": 1.36, "LAK, whole hole": 1.31}, {"member": "cell 3, site 75, O 154 (InZn)", "r²SCAN, whole hole": 1.71, "r²SCAN, half a hole": 1.84, "LAK, whole hole": 1.84}, {"member": "cell 4, site 117, O 156 (In2Zn)", "note": "Its form leaves a lasting rearrangement of the film.", "r²SCAN, whole hole": 1.6, "r²SCAN, half a hole": 1.65, "LAK, whole hole": 1.73}, {"member": "cell 4, site 146, O 88 (InZn2)", "r²SCAN, whole hole": 2.4, "r²SCAN, half a hole": 2.62, "LAK, whole hole": 2.41}, {"member": "cell 4, site 157, O 145 (In3)", "r²SCAN, whole hole": 1.54, "r²SCAN, half a hole": 1.6, "LAK, whole hole": 1.63}, {"member": "cell 4, site 93, O 93 (InZn2)", "note": "Its form lies over another that a wider search found at its site.", "r²SCAN, whole hole": 2.05, "r²SCAN, half a hole": 2.16, "LAK, whole hole": 2.15}, {"member": "cell 4, site 93, from a later search, O 75 (In2)", "r²SCAN, whole hole": 1.4, "r²SCAN, half a hole": 1.49, "LAK, whole hole": 1.5}, {"member": "cell 5, site 114, O 71 (In2Zn)", "r²SCAN, whole hole": 2.01, "r²SCAN, half a hole": 2.16, "LAK, whole hole": 2.09}, {"member": "cell 5, site 126, O 126 (In2Ga)", "note": "Its form leaves a lasting rearrangement of the film.", "r²SCAN, whole hole": 2.19, "r²SCAN, half a hole": 2.24, "LAK, whole hole": 2.31}, {"member": "cell 5, site 157, O 98 (In2Ga)", "r²SCAN, whole hole": 1.42, "r²SCAN, half a hole": 1.48, "LAK, whole hole": 1.51}, {"member": "cell 5, site 159, O 110 (GaZn2)", "note": "Its form lies over another that a wider search found at its site.", "r²SCAN, whole hole": 1.05, "r²SCAN, half a hole": 1.79, "LAK, whole hole": 0.99}, {"member": "cell 5, site 159, from a later search, O 158 (InZn2)", "note": "Its form leaves a lasting rearrangement of the film. Its form lies over another that a wider search found at its site.", "r²SCAN, whole hole": 1.08, "r²SCAN, half a hole": 1.31, "LAK, whole hole": 1.11}, {"member": "cell 6, site 117, O 117 (In2Zn)", "r²SCAN, whole hole": 2.18, "r²SCAN, half a hole": 2.3, "LAK, whole hole": 2.31}, {"member": "cell 6, site 137, O 99 (InZn2)", "r²SCAN, whole hole": 2.55, "r²SCAN, half a hole": 2.91, "LAK, whole hole": 2.63}, {"member": "cell 6, site 78, O 152 (In2Zn)", "r²SCAN, whole hole": 1.78, "r²SCAN, half a hole": 2.09, "LAK, whole hole": 1.8}, {"member": "cell 6, site 87, O 79 (InZn)", "note": "Its form leaves a lasting rearrangement of the film.", "r²SCAN, whole hole": 2.03, "r²SCAN, half a hole": 2.27, "LAK, whole hole": 2.17}, {"member": "cell 7, site 105, O 128 (Zn3)", "note": "Its form leaves a lasting rearrangement of the film.", "r²SCAN, whole hole": 1.78, "r²SCAN, half a hole": 2.67, "LAK, whole hole": 1.8}, {"member": "cell 7, site 113, O 113 (GaZn)", "r²SCAN, whole hole": 2.32, "r²SCAN, half a hole": 2.62, "LAK, whole hole": 2.34}, {"member": "cell 7, site 159, O 74 (In2)", "r²SCAN, whole hole": 1.77, "r²SCAN, half a hole": 1.97, "LAK, whole hole": 1.89}, {"member": "cell 7, site 71, O 87 (In2Ga)", "note": "Its form leaves a lasting rearrangement of the film.", "r²SCAN, whole hole": 1.56, "r²SCAN, half a hole": 1.63, "LAK, whole hole": 1.68}], "agreement": {"margin": 0.1, "all methods": {"on_each_member's_sign": {"agree": 28, "disagree": 0}, "on_each_pair's_order": {"agree": 284, "disagree": 25, "too_close_to_tell": 69}}, "r²SCAN, half a hole against r²SCAN, whole hole": {"on_each_member's_sign": {"agree": 28, "disagree": 0}, "on_each_pair's_order": {"agree": 298, "disagree": 19, "too_close_to_tell": 61}, "mean_difference": 0.215, "mean_absolute_difference_as_percent_of_the_mean_size": 12.2, "mean_absolute_difference_in_changes_between_members_as_percent_of_their_mean_size": 40.7}, "LAK, whole hole against r²SCAN, whole hole": {"on_each_member's_sign": {"agree": 28, "disagree": 0}, "on_each_pair's_order": {"agree": 326, "disagree": 0, "too_close_to_tell": 52}, "mean_difference": 0.0804, "mean_absolute_difference_as_percent_of_the_mean_size": 5.0, "mean_absolute_difference_in_changes_between_members_as_percent_of_their_mean_size": 13.9}}}, {"quantity": "the change from the perfect film in the mean energy of a hydroxyl's O at charge +1, in eV", "methods_and_checks": ["Plane-wave PAW DFT in VASP 6.6.1, with the potentials In_d, Ga_d_GW, Zn, O and H, at 450 eV, in a periodic amorphous cell of about 72 metal atoms, made self-consistent at the one k-point (¼, ¼, ¼). Each run begins with a rough one in PBEsol, which in a charged cell gives a BRMIX warning, as it starts from neutral atoms. Every run is a single point at a structure that r²SCAN relaxed in our DFT code, in a cell that a learned potential had quenched. A defect's structure is a minimum from a search about one site. It needn't be the lowest there, nor its charge the stable one. The cell has one defect for about 100 O, and a uniform background cancels any charge. Its O are matched to the perfect film's by the least movement, which also names any vacant site, and a distance from the defect is from the nearest of that site and its H. The O K edge is the absorption of X-rays by one O's 1s electron, in the dipole approximation, as the mean of three polarisations. The cell is made self-consistent, without spin, with a whole 1s electron or half of one taken from that O and from the cell, in the meta-GGA r²SCAN or LAK. With that density held, the empty levels are found at four special k-points. A line's energy is its level, plus the cost in total energy of the whole hole in the same functional, plus one constant for each method, which puts crystalline ZnO's highest peak at 537.6 eV, the median of seven published spectra, which span 1.1 eV. Lines are Gaussians, 1 eV wide at half height, and there are no vibrations or excitations of a second electron. Everything is for 528 to 548 eV. The edge is where the cross-section first reaches 0.25 Mb, the mean energy is weighted by it, and a peak is a maximum that stands out by 3% of the highest. An initial-state shift is the depth of r²SCAN's 1s level with no hole, less the mean in the perfect cell. For that, the levels of the half of the atoms that lie furthest from the defect are aligned with the perfect cell's. The O is the hydroxyl's, or at a vacancy the one within 4 Å whose level the vacancy changes most, up or down. It's compared with the O at the same site of the perfect film. A film's spectrum would be the mean over all its O. The initial-state shifts aren't corrected for the charged defect's periodic images or background. In, Ga and Zn count as bonded to O within 2.65, 2.35 and 2.5 Å, and to H within 2.45, 2.2 and 2.25, and H to O within 1.3. At three sites in r²SCAN with a whole hole, a 3×3×3 mesh in place of the four k-points changed the cross-section by 1% on average, and moved the edge and peaks by at most 0.1 eV, though a faint peak can come or go. No larger cell was tried, and no second code has repeated a spectrum. Six measured peaks of crystalline β-Ga₂O₃, In₂O₃ and Mg(OH)₂ were compared with our nearest ones. On the scale that we had fixed beforehand, from the highest peaks of ZnO and MgO, r²SCAN's with a whole hole were 1.0 eV off on average, or 30% of the peaks' spacing, which misses our bar of 15%. That matched different peaks of MgO, so after seeing the spectra we set the scale here on ZnO alone. On it the miss is 0.5 eV (15%) with a whole hole in either functional, which is no fresh test. Half a hole does as well on the oxides, but gives no separate first peak in the hydroxide. The heights weren't checked, and we found no measured spectrum of a film like these or of a defect."], "members": [{"member": "cell 1, site 73, O 103 (InGaZn)", "note": "Its form leaves a lasting rearrangement of the film.", "r²SCAN, whole hole": 0.96, "r²SCAN, half a hole": 1.31, "LAK, whole hole": 0.99}, {"member": "cell 1, site 77, O 127 (In2Zn)", "r²SCAN, whole hole": 0.88, "r²SCAN, half a hole": 1.43, "LAK, whole hole": 0.91}, {"member": "cell 1, site 93, O 145 (In2Zn)", "r²SCAN, whole hole": 1.25, "r²SCAN, half a hole": 1.78, "LAK, whole hole": 1.28}, {"member": "cell 2, site 106, O 153 (Ga2Zn)", "note": "Its form leaves a lasting rearrangement of the film. Its form lies over another that a wider search found at its site.", "r²SCAN, whole hole": 1.15, "r²SCAN, half a hole": 1.57, "LAK, whole hole": 1.15}, {"member": "cell 2, site 87, O 157 (InZn)", "note": "Its form lies over another that a wider search found at its site.", "r²SCAN, whole hole": 0.58, "r²SCAN, half a hole": 0.99, "LAK, whole hole": 0.6}, {"member": "cell 2, site 93, O 80 (In2)", "r²SCAN, whole hole": 0.93, "r²SCAN, half a hole": 1.48, "LAK, whole hole": 1.0}, {"member": "cell 3, site 115, O 120 (In2)", "r²SCAN, whole hole": 0.72, "r²SCAN, half a hole": 1.26, "LAK, whole hole": 0.72}, {"member": "cell 3, site 116, O 87 (GaZn2)", "r²SCAN, whole hole": 1.2, "r²SCAN, half a hole": 1.46, "LAK, whole hole": 1.23}, {"member": "cell 3, site 140, O 92 (InZn)", "note": "Its form relaxes to another structure in HSE06.", "r²SCAN, whole hole": 1.05, "r²SCAN, half a hole": 1.49, "LAK, whole hole": 1.1}, {"member": "cell 3, site 75, O 154 (InZn)", "r²SCAN, whole hole": 0.84, "r²SCAN, half a hole": 1.34, "LAK, whole hole": 0.9}, {"member": "cell 4, site 117, O 156 (In2Zn)", "note": "Its form leaves a lasting rearrangement of the film.", "r²SCAN, whole hole": 1.45, "r²SCAN, half a hole": 1.85, "LAK, whole hole": 1.47}, {"member": "cell 4, site 146, O 88 (InZn2)", "r²SCAN, whole hole": 0.8, "r²SCAN, half a hole": 1.3, "LAK, whole hole": 0.79}, {"member": "cell 4, site 157, O 145 (In3)", "r²SCAN, whole hole": 1.06, "r²SCAN, half a hole": 1.51, "LAK, whole hole": 1.08}, {"member": "cell 4, site 93, O 93 (InZn2)", "note": "Its form lies over another that a wider search found at its site.", "r²SCAN, whole hole": 0.73, "r²SCAN, half a hole": 1.21, "LAK, whole hole": 0.77}, {"member": "cell 4, site 93, from a later search, O 75 (In2)", "r²SCAN, whole hole": 1.18, "r²SCAN, half a hole": 1.58, "LAK, whole hole": 1.2}, {"member": "cell 5, site 114, O 71 (In2Zn)", "r²SCAN, whole hole": 1.04, "r²SCAN, half a hole": 1.5, "LAK, whole hole": 1.08}, {"member": "cell 5, site 126, O 126 (In2Ga)", "note": "Its form leaves a lasting rearrangement of the film.", "r²SCAN, whole hole": 1.18, "r²SCAN, half a hole": 1.62, "LAK, whole hole": 1.21}, {"member": "cell 5, site 157, O 98 (In2Ga)", "r²SCAN, whole hole": 1.12, "r²SCAN, half a hole": 1.54, "LAK, whole hole": 1.12}, {"member": "cell 5, site 159, O 110 (GaZn2)", "note": "Its form lies over another that a wider search found at its site.", "r²SCAN, whole hole": 0.79, "r²SCAN, half a hole": 1.23, "LAK, whole hole": 0.79}, {"member": "cell 5, site 159, from a later search, O 158 (InZn2)", "note": "Its form leaves a lasting rearrangement of the film. Its form lies over another that a wider search found at its site.", "r²SCAN, whole hole": 0.62, "r²SCAN, half a hole": 1.04, "LAK, whole hole": 0.61}, {"member": "cell 6, site 117, O 117 (In2Zn)", "r²SCAN, whole hole": 1.37, "r²SCAN, half a hole": 1.84, "LAK, whole hole": 1.43}, {"member": "cell 6, site 137, O 99 (InZn2)", "r²SCAN, whole hole": 0.7, "r²SCAN, half a hole": 1.32, "LAK, whole hole": 0.73}, {"member": "cell 6, site 78, O 152 (In2Zn)", "r²SCAN, whole hole": 0.83, "r²SCAN, half a hole": 1.35, "LAK, whole hole": 0.8}, {"member": "cell 6, site 87, O 79 (InZn)", "note": "Its form leaves a lasting rearrangement of the film.", "r²SCAN, whole hole": 1.09, "r²SCAN, half a hole": 1.67, "LAK, whole hole": 1.12}, {"member": "cell 7, site 105, O 128 (Zn3)", "note": "Its form leaves a lasting rearrangement of the film.", "r²SCAN, whole hole": 1.0, "r²SCAN, half a hole": 1.55, "LAK, whole hole": 1.0}, {"member": "cell 7, site 113, O 113 (GaZn)", "r²SCAN, whole hole": 1.5, "r²SCAN, half a hole": 2.06, "LAK, whole hole": 1.51}, {"member": "cell 7, site 159, O 74 (In2)", "r²SCAN, whole hole": 0.93, "r²SCAN, half a hole": 1.46, "LAK, whole hole": 0.95}, {"member": "cell 7, site 71, O 87 (In2Ga)", "note": "Its form leaves a lasting rearrangement of the film.", "r²SCAN, whole hole": 1.14, "r²SCAN, half a hole": 1.6, "LAK, whole hole": 1.19}], "agreement": {"margin": 0.1, "all methods": {"on_each_member's_sign": {"agree": 28, "disagree": 0}, "on_each_pair's_order": {"agree": 248, "disagree": 1, "too_close_to_tell": 129}}, "r²SCAN, half a hole against r²SCAN, whole hole": {"on_each_member's_sign": {"agree": 28, "disagree": 0}, "on_each_pair's_order": {"agree": 252, "disagree": 1, "too_close_to_tell": 125}, "mean_difference": 0.473, "mean_absolute_difference_as_percent_of_the_mean_size": 47.2, "mean_absolute_difference_in_changes_between_members_as_percent_of_their_mean_size": 31.3}, "LAK, whole hole against r²SCAN, whole hole": {"on_each_member's_sign": {"agree": 28, "disagree": 0}, "on_each_pair's_order": {"agree": 283, "disagree": 0, "too_close_to_tell": 95}, "mean_difference": 0.0229, "mean_absolute_difference_as_percent_of_the_mean_size": 2.6, "mean_absolute_difference_in_changes_between_members_as_percent_of_their_mean_size": 9.7}}}]}